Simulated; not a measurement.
{"formula": "UPtSn", "space_group": "P-62m", "property": "orbital make-up of the electronic states", "method": {"name": "r²SCAN, with Löwdin's projections of the states", "program": "our DFT code", "known_error": "In our tests on 61 crystals, our DFT code and VASP agreed within 0.05 eV on a centre and 1 point on a share nine times in ten, but another choice of orbitals often changes a share by 10 to 60% of itself, and typically moves a centre by 0.1 eV, or by 0.3 for an early metal's d and 0.7 for a metal's p."}, "notes": ["Our DFT code projects the states on free atoms' orbitals, made orthogonal by Löwdin's method, and our own script averages over energy, so counts and shares are approximate.", "A shell's centre is the mean energy of the middle 80% of its filled states, over all its element's atoms, and its marks are the means around their 10% and 90% points. Its count includes its share of the bonds, so a formally empty shell has one too.", "Energies are from the Fermi level, and states are counted down to −12 eV, or −17 for U 6d, Sn 5s and Sn 5p. A shell may have gaps between its marks, so its centre is a mean and needn't be a level. Weight in a distant band can pull a mark far out, and the centre too.", "In reality the 5f states of U are much changed by spin–orbit coupling and by correlation, which are left out, so their figures are only a rough guide.", "Densities of states are of both spins, and are converged to about 5%, except beside narrow peaks and in dips. Those at the Fermi level are averaged over about 0.1 eV, so beside a steep edge they take in its tail.", "The rest of the states lies in shells that aren't named, such as most elements' outer s, or in no orbital, as between the atoms. Most metals' empty p shells aren't projected on, so their neighbours' counts and shares take in part of that weight.", "The d shell of U is wide enough to take in part of the neighbours' states, so its weight in the filled states and at the Fermi level can be too high.", "These states are calculated without spin–orbit coupling, which would split Pt 5d and Sn 5p.", "The remaining notes are on the crystal's structure and ground state.", "A partly filled 5f shell has several states in r²SCAN, and a calculation can end in one that is up to 0.1 eV per atom above the lowest, with another gap and another ranking of the magnetic orders. In our tests, r²SCAN's volumes for metals with moments on uranium ran from 4% too small to 7% too large.", "DFT can miss strong correlation in the 5f bands of uranium, so the real states at the Fermi level may be quite different.", "r²SCAN can give a metal moments that are too large, or that the real one lacks, and can choose the wrong order."], "caution": "The crystal's structure or ground state is in some doubt; see the notes after the results.", "structure": {"cell": {"a": 7.549, "c": 4.129}, "sites": [["U", "3f", 0.4081, 0, 0], ["Pt", "1a", 0, 0, 0], ["Pt", "2d", "1/3", "2/3", 0.5], ["Sn", "3g", 0.7468, 0, 0.5]], "relaxed_in": "r²SCAN", "starting_structure": "a calculated one from the Materials Project"}, "values": {"filled_shells": {"U 6d": {"electrons_per_atom": 2.5, "centre_eV": -3.25, "lower_mark_eV": -7.2, "upper_mark_eV": -0.6}, "U 5f": {"electrons_per_atom": 3.1, "centre_eV": -0.56, "lower_mark_eV": -2.4, "upper_mark_eV": -0.2}, "Pt 5d": {"electrons_per_atom": 8.8, "centre_eV": -4.07, "lower_mark_eV": -5.1, "upper_mark_eV": -2.7}, "Sn 5s": {"electrons_per_atom": 1.3, "centre_eV": -8.02, "lower_mark_eV": -10.0, "upper_mark_eV": -2.9}, "Sn 5p": {"electrons_per_atom": 2.6, "centre_eV": -3.42, "lower_mark_eV": -6.2, "upper_mark_eV": -0.9}}, "states_at_the_fermi_level_per_eV_per_atom": 0.52, "mean_states_per_eV_per_atom_in_ranges_from_the_fermi_level": {"−1.5 to 0 eV": 1.0, "−0.3 to 0 eV": 1.21, "0 to 0.3 eV": 0.55, "0 to 1.5 eV": 1.26}, "shares_at_the_fermi_level_percent": {"U 5f": 45, "U 6d": 23, "Sn 5p": 12, "Pt 5d": 10, "Sn 5s": 3, "the rest": 8}, "states_at_the_fermi_level_per_eV_per_atom_of_its_element": {"U 6d": 0.36, "U 5f": 0.71, "Pt 5d": 0.15, "Sn 5s": 0.04, "Sn 5p": 0.18}}, "ground_state": {"method": "r²SCAN", "program": "our DFT code", "energy_above_hull_meV_per_atom": 16, "magnetic_order": "antiferromagnetic"}, "notes_on_the_results": {"notes": ["Within 1.5 eV of the Fermi level the density of states, per eV and atom and averaged over about 0.1 eV, is highest (2.48) at +1.20 eV. Within 1.5 eV of the Fermi level it is lowest (0.38) at −0.80 eV.", "The remaining notes are on the crystal's structure and ground state.", "The crystal lies 16 meV per atom above another structure of this formula, a measured one (COD 1522661) in space group F-43m.", "The ground state's moments on uranium are the spins alone, without the orbital moments that spin–orbit coupling brings. The real moments on uranium, and their order, may be quite different, and in many such metals they vanish.", "In its magnetic order, a distortion shifts atoms by up to 0.04 Å, which is averaged out in the structure that is given.", "Spin–orbit coupling takes the ground state's density of states at the Fermi level from 0.52 to 0.70 per eV per atom. So large a change may come from a sharp peak, and is then unreliable."]}, "run_times": {"this_property": ["Our DFT code, r²SCAN single point with density of states (18 atoms, 180 k-points, 800-point k-mesh for the density of states, spin-polarised): 4.5 min on 16 vCPUs (AMD EPYC)."]}}